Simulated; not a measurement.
{"formula": "Cu3GeO4", "space_group": "I-42m", "property": "optical response and colour of a metal", "method": {"name": "r²SCAN+U (U = 3 eV on Cu)", "program": "dft", "known_error": "In our tests on 21 metals, its reflectance near 633 nm missed the measured one by 4 percentage points in the median, but by 19 to 28 in copper, TiN and AuAl₂, and in an earlier test by 38 in VN."}, "notes": ["The spectrum is that of independent particles, without local fields or spin–orbit coupling. The free electrons' damping isn't calculated, but taken as 0.1 eV. The transitions between bands are smeared by 0.1 eV, and their lifetimes, which would smooth peaks and dips, are left out.", "A reflectance is a flat surface's at normal incidence, and the colour is that of its mirror reflection in daylight. They and ε are means over polarisations. The film is free-standing and has that mean ε, and the sunlight is AM1.5G. The sphere is far smaller than the wavelength, and a value for a range is a mean over photon energy. The dip is the lowest clear local minimum from 390 to 750 nm, and its place is only rough.", "r²SCAN+U puts the filled d bands of Cu too high, so any transitions from them begin too low, in a true metal by some tenths of an eV. These are the figures of the magnetic order that is given, and can change much with that order. The plasma energy and colour can be far off if the moments are false.", "The remaining notes are on the crystal's structure and ground state.", "r²SCAN+U can choose the wrong magnetic order, or give one to a crystal that really has none."], "caution": "Some of these results are doubtful; see the notes after them.", "values": {"unscreened_plasma_energy_of_free_electrons_eV": null, "polarisation_of_plasmon_and_onset": "none, as they are those of the mean ε", "lowest_plasmon_eV": null, "interband_onset_eV": null, "reflectance_percent": {"450 nm": 10, "550 nm": 10, "633 nm": 8, "650 nm": 8}, "permittivity_at_633_nm": {"ε1": 2.5, "ε2": 1.2}, "dip_in_reflectance": {"wavelength_nm": 630, "reflectance_percent": 8}, "interband_ε2": {"0.5 eV": 11, "0.75 eV": 12, "1 eV": 5.6, "1.25 eV": 3.3, "1.5 eV": 2.1, "2 eV": 1.1, "3 eV": 0.96, "5 eV": 2.1}, "colour_CIELAB": {"L*": 37, "a*": -6, "b*": -1, "C*": 6}, "sunlight_absorbed_by_an_opaque_piece_percent": 83, "daylight_through_a_10_nm_film_percent": 87, "width_of_hyperbolic_range_eV": 0.0, "absorption_of_a_small_sphere_in_water_um2_per_um3": {"400 to 700 nm": 6.8, "700 to 1350 nm": 12}, "mean_interband_ε2_from_800_to_2500_nm": 6.5}, "structure": {"cell": {"a": 4.534, "c": 9.146}, "sites": [["Cu", "2a", 0, 0, 0], ["Cu", "4d", 0, 0.5, 0.25], ["Ge", "2b", 0, 0, 0.5], ["O", "8i", 0.2282, 0.2282, 0.3926]], "relaxed_in": "r²SCAN+U (U = 3 eV on Cu)", "starting_structure": "a guess, made by putting other elements into a known structure and scaling its cell"}, "ground_state": {"method": "r²SCAN+U", "program": "dft", "energy_above_hull_meV_per_atom": 107, "magnetic_order": "ferromagnetic", "kind_of_order_is_decided_in_this_method": false}, "notes_on_the_results": {"notes": ["In this method it is a semimetal, whose few free carriers depend on how the Fermi level is smeared. Their plasma energy comes out about 0.5 eV (0.5 across c and 0.4 along c), which is too rough to count as a value, and the plasmon gets none either.", "Up to 8 eV, the mean ε₂ of the transitions between bands has a local peak of 1.4 at 2.5 eV. It is already over 1 at 0.3 eV, the lowest energy that is looked at, so no onset is given. But it falls under 1 higher up. Counting only energies below 5 eV, it stays there longest from 2.93 eV, and that stretch ends at 3.59 eV.", "Between 0.5 and 5 eV, a small sphere of it in water absorbs with its most prominent peak at 1.28 eV, where its cross-section for each volume is 16 μm² per μm³ and ε is −1.2 + 3.3i for the polarisation that absorbs most. The sphere's plasmon needs ε₁ near −3.5 and a small ε₂.", "From 0.84 eV to 1.39 eV, ε₁ is negative for one polarisation and positive for another. But to count as hyperbolic it has to be larger in size than ε₂ in both, and no such range is 0.05 eV wide. Within that stretch it comes nearest at 1.04 eV, where ε is 1.8 + 3.9i across c and −3.1 + 7.4i along c.", "The remaining notes are on the crystal's structure and ground state.", "The magnetic order is undecided, since the lowest states are too close to rank with confidence.", "The gap depends on the order: in r²SCAN+U and on the same k-points, another state, with opposed spins and no net moment, has a gap of 0.23 eV.", "The crystal comes out as a metal with its U, which suits insulators: a U favours moments, and an order of charges or orbitals that would open a gap can be missed."]}, "run_times": {"this_property": ["r²SCAN+U single point with independent-particle optics (8 atoms, 1,024 k-points, 31 empty bands, spin-polarised): 32 min on 4 vCPUs (AMD EPYC)."]}}